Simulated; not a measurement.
{"series": "Knocking Mo, kicked with any ligands of its own, off a monolayer of MoS₂, along the normal, after a modification (8 in the cell, or 5.7 per nm²)", "what_changes": "the modifier, and with it the site", "about": "These values are gathered from the members' own records, and the series may have further members that aren't given here. A pair of members is compared in the methods that have both. The methods disagree on it if two put it in opposite orders, each by more than any stated margin, and it's otherwise too close to tell if one is within that margin. Signs are counted likewise. A percentage is null where the mean size is within the margin. Agreement between methods doesn't show that they're right.", "quantities": [{"quantity": "the least kick that takes it off, in eV", "methods_and_checks": ["Molecular dynamics in r²SCAN in VASP, on few k-points, with each threshold found to within 3%. Where surfaces are compared, each has one site, chosen for its few bonds to the host, and beside a foreign atom if any is. It needn't be the easiest site. A group's atoms all get the same velocity, and the threshold for a recoil of just one of them could be quite different. A sample was searched again in other functionals. Three thresholds in r²SCAN were checked against electron-beam damage. A threshold's largest part is the energy to free an atom, which was checked by 24 elements' cohesive energies, without zero-point or spin–orbit terms. In r²SCAN those are a mean of 0.36 eV (6%) off, and the differences between elements 0.51 eV (25%), of which 94% have the right sign. The three thresholds meet the marks that were set beforehand, and those differences miss theirs, of 20%. Neither check has a surface of this sort, so it's unchecked."], "members": [{"member": "S replaced by 2 O: Mo from atom 17, with 6 bonds to O and S", "note": "It probably has to squeeze past another atom.", "r²SCAN": 16.0}, {"member": "added F: MoF₆S₂ from atom 27, with 1 bond to S", "r²SCAN": 0.548}, {"member": "added H: Mo from atom 24, with 8 bonds to H and S", "note": "MoH leaves. It probably has to squeeze past another atom. Its own record lists doubts.", "r²SCAN": 10.4}, {"member": "added O: MoO₆S from atom 51, with 1 bond to O", "note": "Its own record lists doubts.", "r²SCAN": 2.34}]}, {"quantity": "the frozen removal energy, in eV", "methods_and_checks": ["In VASP, on few k-points. The energy to take the kicked atoms far away with every atom frozen, theirs and the slab's, as single points on the r²SCAN structure. The slab and the free atoms are each neutral, and each the lowest that a few starting spins led to. The other methods start from r²SCAN's electronic states, and only rVV10 has long-range dispersion. Nothing relaxes, so it's more than a desorption energy. It can't be measured."], "members": [{"member": "S replaced by 2 O: Mo from atom 17, with 6 bonds to O and S", "r²SCAN": 13.15, "r²SCAN+rVV10": 13.5, "PBEsol": 14.55, "RPBE": 12.28, "HSE06": 13.28}, {"member": "added F: MoF₆S₂ from atom 27, with 1 bond to S", "r²SCAN": 0.8, "r²SCAN+rVV10": 1.23, "PBEsol": 0.72, "RPBE": 0.05, "HSE06": 0.52}, {"member": "added H: Mo from atom 24, with 8 bonds to H and S", "note": "Its own record lists doubts.", "r²SCAN": 9.42, "r²SCAN+rVV10": 9.74, "PBEsol": 11.1, "RPBE": 9.15, "HSE06": 9.2}, {"member": "added O: MoO₆S from atom 51, with 1 bond to O", "note": "Its own record lists doubts.", "r²SCAN": 2.95, "r²SCAN+rVV10": 3.45, "PBEsol": 2.83, "RPBE": 1.72, "HSE06": 2.77}], "agreement": {"margin": 0.1, "all methods": {"on_each_member's_sign": {"agree": 3, "disagree": 0, "too_close_to_tell": 1}, "on_each_pair's_order": {"agree": 6, "disagree": 0}}, "r²SCAN+rVV10 against r²SCAN": {"on_each_member's_sign": {"agree": 4, "disagree": 0}, "on_each_pair's_order": {"agree": 6, "disagree": 0}, "mean_difference": 0.4, "mean_absolute_difference_as_percent_of_the_mean_size": 6.1, "mean_absolute_difference_in_changes_between_members_as_percent_of_their_mean_size": 1.4}, "PBEsol against r²SCAN": {"on_each_member's_sign": {"agree": 4, "disagree": 0}, "on_each_pair's_order": {"agree": 6, "disagree": 0}, "mean_difference": 0.72, "mean_absolute_difference_as_percent_of_the_mean_size": 12.5, "mean_absolute_difference_in_changes_between_members_as_percent_of_their_mean_size": 15.8}, "RPBE against r²SCAN": {"on_each_member's_sign": {"agree": 3, "disagree": 0, "too_close_to_tell": 1}, "on_each_pair's_order": {"agree": 6, "disagree": 0}, "mean_difference": -0.78, "mean_absolute_difference_as_percent_of_the_mean_size": 11.9, "mean_absolute_difference_in_changes_between_members_as_percent_of_their_mean_size": 6.9}, "HSE06 against r²SCAN": {"on_each_member's_sign": {"agree": 4, "disagree": 0}, "on_each_pair's_order": {"agree": 6, "disagree": 0}, "mean_difference": -0.138, "mean_absolute_difference_as_percent_of_the_mean_size": 3.1, "mean_absolute_difference_in_changes_between_members_as_percent_of_their_mean_size": 2.9}}}]}